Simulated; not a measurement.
{"formula": "Ca2Sb3", "space_group": "Pnna", "property": "relaxed structure and formation energy", "method": {"name": "r²SCAN+rVV10", "program": "dft"}, "notes": ["A learned potential took the relaxation's first steps, and DFT finished it. No distortion of lower symmetry was looked for, except any that an order of spins or orbitals brings, so the crystal may be unstable against one.", "The values with spin–orbit coupling rest on a further run, with no atom moved. All the others leave it out.", "The hull is built from a list of measured and predicted phases of these elements, in the same method. Most of those were relaxed by a learned potential and then loosely by DFT, which in a few left the potential's cell as it was.", "The states at the Fermi level are averaged over about 0.1 eV.", "A label such as Ca1 counts that element's sites, in the structure's order.", "The formation energy is relative to fcc Ca and rhombohedral Sb."], "values": {"formation_energy_eV_per_atom": -0.875, "energy_above_hull_meV_per_atom": 0, "cohesive_energy_eV_per_atom": 3.44, "band_gap_eV": 0.0, "states_at_fermi_level_per_eV_per_atom": 0.2, "unenhanced_sommerfeld_coefficient_mJ_per_K2_per_mol_of_atoms": 0.47, "density_g_per_cm3": 5.07, "volume_Å3_per_atom": 29.17, "magnetic_order": "none", "formation_energy_with_spin_orbit_eV_per_atom": -0.876, "band_gap_with_spin_orbit_eV": 0.0, "states_at_fermi_level_with_spin_orbit_per_eV_per_atom": 0.2, "dimensions_of_bonding": 3, "is_polar": false, "nearest_neighbours_Å": {"Sb–Sb": 2.9, "Ca–Sb": 3.21}, "neighbours": {"Ca1": "8 Sb at 3.23 to 3.54 Å [2 more Sb at 4.00 Å]", "Ca2": "8 Sb at 3.21 to 3.40 Å", "Sb1": "2 Sb at 3.12 Å and 6 Ca (2 at 3.23, 2 at 3.30 and 2 at 3.40 Å)", "Sb2": "3 Sb (1 at 2.90, 1 at 3.12 and 1 at 3.17 Å) and 5 Ca at 3.21 to 3.54 Å [1 more Ca at 4.00 Å]"}, "shortest_distances_of_other_pairs_Å": {"Ca–Ca": 3.97}, "lowest_mixture_of_other_formulas": [{"formula": "CaSb2", "space_group": "P2_1/m", "share_of_atoms": 0.6, "formation_energy_eV_per_atom": -0.732}, {"formula": "CaSb", "space_group": "P-62m", "share_of_atoms": 0.4, "formation_energy_eV_per_atom": -1.09, "structure_is_by_analogy": true}], "energy_above_that_mixture_meV_per_atom": 0}, "structure": {"cell": {"a": 14.552, "b": 6.433, "c": 6.232}, "sites": [["Ca", "4c", 0.25, 0, 0.0627], ["Ca", "4d", -0.0006, 0.25, 0.25], ["Sb", "4d", 0.4248, 0.25, 0.25], ["Sb", "8e", 0.1549, 0.0668, 0.5804]], "relaxed_in": "r²SCAN+rVV10", "before_relaxation": {"source": "a guess, made by putting other elements into another crystal's structure, and relaxing or resizing it with learned potentials", "space_group": "Pnna", "cell": {"a": 14.628, "b": 6.466, "c": 6.266}, "sites": [["Ca", "4c", 0.25, 0, 0.0631], ["Ca", "4d", 0, 0.25, 0.25], ["Sb", "4d", 0.4241, 0.25, 0.25], ["Sb", "8e", 0.1554, 0.0677, 0.5818]]}}, "notes_on_the_results": {"notes": ["Another structure of this formula, one built by analogy with a form of Sr₂Sb₃, in space group P2_1/c, lies 2 meV per atom below the crystal, which counts as a tie, and has nearly the same volume.", "The relaxed crystal is itself among the listed phases, one built by analogy with a form of Eu₂Sb₃.", "No moments survive from a start with parallel spins.", "Its electrons could fill whole bands, but these overlap the next by at least 1.34 eV."], "on_the_method": {"known_error": "On compounds with a large volume per atom in our tests, it missed measured formation enthalpies by 0.06 eV per atom and volumes by 1.7% on average. Its competing phases and elements may have used any of our builds. Put on one zero, their energies agreed within 0.13 meV per atom in nine of ten, but about one magnetic run in fifty ended in another state."}}, "run_times": {"relaxation_and_ground_state": ["The learned potential PET-MAD, first guess at the structure, which DFT may not use (20 atoms): 11 s on 4 vCPUs (AMD EPYC).", "r²SCAN+rVV10 single point (20 atoms, 18 k-points, spin-polarised): 29 s on 4 vCPUs (AMD EPYC).", "r²SCAN+rVV10 single point, 3 runs (20 atoms): from 11 s (60 k-points, light settings) to 24 s (168 k-points) on 16 vCPUs, summing to 52 s.", "r²SCAN+rVV10 relaxation, 2 runs (20 atoms, 6 steps): 28 s (72 k-points) and 45 s (168 k-points) on 16 vCPUs.", "r²SCAN+rVV10 single point with band energies (20 atoms, 80 k-points, bands at 99 k-points): 39 s on 16 vCPUs (AMD EPYC).", "r²SCAN+rVV10 single point with density of states (20 atoms, 36 k-points, 288-point k-mesh for the density of states): 20 s on 16 vCPUs (AMD EPYC).", "r²SCAN+rVV10+SOC single point with density of states (20 atoms, 36 k-points, 288-point k-mesh for the density of states): 89 s on 16 vCPUs (AMD EPYC).", "Together these used 75 vCPU-minutes."]}}